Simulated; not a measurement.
{"step": "Ta(NH2)Cl5* → Ta(NH)Cl5* + H*", "face": "ε-TaN(10-11)", "about": "Part of a network of reactions for the thermal atomic layer deposition of TaN on itself. The slab was cut from the crystal at rev-vdW-DF2's lattice (a = 5.210, c = 2.913 Å), and is 9.2 Å thick, with its lowest 58% of atoms held and N outermost. In rev-vdW-DF2 it had the lowest surface energy of 12 endings with the film's own formula, of 4 low-index faces that aren't polar, each in its smallest cell. In rev-vdW-DF2's tests of this slab with Cl, CO and an adatom, a finer k-mesh than the energies' moved an energy of adsorption by up to 0.02 eV (0.7%), a wider cell (where the site was the same) by 0.006 eV (0.3%), and more held layers by 0.03 eV (1.1%), where the percentages are of those energies' mean size. Vibrations are taken on a rigid slab, so by the reduced mass the stretch of a bond to one of its N, other than H's, can be a quarter or more too low. The film is taken to be this form of the crystal, though it may grow in another, or be amorphous.", "method": "Plane-wave PAW DFT in our DFT code. rev-vdW-DF2 made the structures and vibrations, from starts that learned potentials proposed, and r²SCAN+rVV10, optB88-vdW and RPBE are single points on those structures. optB88-vdW is close kin to rev-vdW-DF2, so their agreement shows little, and RPBE has no dispersion, so it binds large fragments too weakly. A star marks what is adsorbed. Each fragment is alone in its cell on a clean face, where a film that grows is crowded and rough. Energies are electronic, with no zero-point energy unless they say so. The slab is Ta48N48, with its lowest 56 atoms held, in a cell of 1.12 nm² by 27.5 Å, with a dipole correction. Its k-mesh is 2×2 shifted for structures and 3×3 shifted for energies, which are extrapolated from a Gaussian smearing of 0.2 eV. Each energy had a search for lower electronic states. rev-vdW-DF2's also tested for a magnet, and the other methods have spin only where it found one. Wavenumbers are with the slab held still, so by the reduced mass the stretch of a bond to one of its atoms is too low, by up to about half where that atom is much the lighter. Reactants and products are each at their lowest found, and apart, from runs that aren't among those timed here. Atoms count as bonded within 1.22 times the sum of their covalent radii plus 0.1 Å, and hollows of different stacking aren't told apart.", "search": "The learned potential PET-MAD began 18 scans and 40 guesses with the bonds half made, and refined the lowest, which it also tried at 24 other places. Another learned potential climbed from 32 copies of the lowest tops. DFT tried 3 of the lowest paths, and a lower one may exist. Moves between sites and conformers are taken to be faster than the step. One calculator jumped between all these structures, which is the likely cause of any warning on its trajectory's energy.", "known_errors": ["Against 15 barriers of small molecules on Ru, Rh, Ir and NiAl, derived from measurements (three are those of functionals that match molecular beams, one of them RPBE), the mean absolute error was 0.41 eV (46% of the mean size) in rev-vdW-DF2, 0.50 (55%) in r²SCAN+rVV10, 0.35 (39%) in optB88-vdW and 0.16 (18%) in RPBE. On average rev-vdW-DF2 put the 7 from the gas 0.56 eV (77%) too low, the 5 splittings on the surface 0.29 eV (31%) too low and the 3 recombinations 0.28 eV (22%) too high. In rev-vdW-DF2, 29 differences between them of over 0.2 eV (0.87 on average) were 58% off, and 86% had the right sign. So rev-vdW-DF2 missed our pass mark (0.2 eV and 25%, with differences under 50% off and 85% right in sign). RPBE met it. Trends between faces are barely tested. No measured case had a halogen, a precursor or a large ligand, or was on Mo or a silicide.", "In all 26 whole reactions that were checked against tabulated enthalpies (of metal halides, carbonyls and RuO₄), all four methods put the way from the gaseous precursor to the film too far uphill, by a mean 1.6 to 1.9 eV a molecule (47% to 57% of the mean size). Their spread doesn't show this error, and how it's shared among the steps is unknown.", "A random 162 steps were searched again on PET-MAD alone, about three times as hard and from another seed. In rev-vdW-DF2 its top was over 0.1 eV lower (about 14% of a typical barrier) in 24, and that much higher in 11. Only 10 of the lower ones were converged saddles that lead to the products, and those were at most 0.5 eV lower.", "As a test of the program alone, VASP made r²SCAN+rVV10 single points on the same structures for 1099 steps of smaller fragments without spin. Its barriers differed from our DFT code's by a mean 0.004 eV (0.6% of their mean size), and by at most 0.03."], "outcome": "The top is a saddle that was converged on DFT's forces, with a negative curvature along its mode. DFT relaxations from its two sides gave the structures before and after it. Those could stop at 0.05 eV/Å, so either may be a shelf and no true minimum.", "top_above_the_reactants_eV": {"rev-vdW-DF2": 0.49, "r²SCAN+rVV10": 0.47, "optB88-vdW": 0.53, "RPBE": 0.59, "range": "0.12 eV, 23% of their mean size (0.06 eV without RPBE)"}, "reaction_energy_eV": {"rev-vdW-DF2": -1.96, "r²SCAN+rVV10": -2.05, "optB88-vdW": -1.93, "RPBE": -1.44, "range": "0.61 eV, 33% of their mean size (0.12 eV without RPBE)", "signs": "agree"}, "rates": {"about": "By transition-state theory, at kT/h over the highest in free energy of the top and the two sides, with no tunnelling, diffusion or count of equivalent paths. Where two fragments meet, a constant is per site, and is to be multiplied by both coverages. The adsorbate's atoms vibrate harmonically on a rigid slab, with imaginary modes and those under 50 cm⁻¹ raised to that, which understates the entropy of what is loosely bound.", "°C": [200, 300, 400], "forward": {"rev-vdW-DF2_zero_point_change_to_the_top_eV": -0.14, "rev-vdW-DF2_prefactor_over_the_top_at_300_°C_per_s": "6.3e+12", "log10_rate_constant_per_s": {"rev-vdW-DF2": [9.1, 9.7, 10.2], "r²SCAN+rVV10": [9.3, 9.9, 10.4], "optB88-vdW": [8.7, 9.4, 10.0], "RPBE": [8.0, 8.9, 9.5], "range": [1.3, 1.0, 0.9], "range_without_RPBE": [0.6, 0.5, 0.4]}}, "backward": {"rev-vdW-DF2_zero_point_change_to_the_top_eV": -0.07, "rev-vdW-DF2_prefactor_over_the_top_at_300_°C_per_s": "1.0e+14", "log10_rate_constant_per_s": {"rev-vdW-DF2": [-11.5, -7.0, -3.8], "r²SCAN+rVV10": [-12.3, -7.6, -4.4], "optB88-vdW": [-11.6, -7.1, -3.9], "RPBE": [-7.0, -3.3, -0.7], "range": [5.3, 4.3, 3.7], "range_without_RPBE": [0.8, 0.6, 0.6]}}}, "in_rev-vdW-DF2": {"apart": {"Ta(NH2)Cl5*": "Ta to 1 Ta; Cl to 2 Ta; Cl to 1 Ta; N to 1 Ta", "Ta(NH)Cl5*": "Ta to 4 Ta; Cl to 1 Ta (×3); N to 2 Ta", "H*": "H to 2 Ta"}, "along_the_path": {"before": {"eV_against_the_top_on_the_structures_mesh": -0.16, "parting_N7–H8_Å": 1.06, "bonded": "Cl to 1 Ta; Cl to 2 Ta; N to 2 Ta; H to 1 Ta"}, "top": {"eV_against_the_top_on_the_structures_mesh": 0.0, "parting_N7–H8_Å": 1.26, "bonded": "Cl to 1 Ta; Cl to 2 Ta; N to 2 Ta; H to 1 Ta"}, "after": {"eV_against_the_top_on_the_structures_mesh": -1.19, "parting_N7–H8_Å": 2.56, "bonded": "Ta to 1 Ta; Cl to 1 Ta; Cl to 2 Ta; N to 2 Ta; H to 1 N"}}, "at_the_top": {"bonds_to_the_slab_Å": {"Cl3–Ta(s)": [2.5], "Cl4–Ta(s)": [2.67, 3.06], "N7–Ta(s)": [2.29, 2.54], "H8–Ta(s)": [2.09]}, "own_bonds_Å": {"Ta1–Cl2": 2.3, "Ta1–Cl3": 2.55, "Ta1–Cl4": 2.59, "Ta1–Cl5": 2.3, "Ta1–Cl6": 2.29, "Ta1–N7": 2.1, "N7–H8": 1.26, "N7–H9": 1.04}, "bader_charge_e": -0.97, "bader_charges_e": {"Ta1": 2.36, "Cl2": -0.5, "Cl3": -0.6, "Cl4": -0.64, "Cl5": -0.51, "Cl6": -0.51, "N7": -1.36, "H8": 0.44, "H9": 0.35}, "work_function_eV": {"clean": 4.28, "with_it": 4.83}, "d_band_centre_of_the_bonded_atoms_when_clean_eV": 0.9, "moment_of_the_cell_μB": 0.24, "largest_move_of_a_slab_atom_Å": 0.16, "wavenumbers_cm-1": "1195i 33 38 41 63 69 92 101 109 125 144 151 193 225 240 250 328 356 368 374 404 577 674 999 1295 1461 3228", "structure_Å": "Ta1 0.00 0.00 2.83; Cl2 -1.66 -0.17 4.41; Cl3 -1.52 1.77 1.79; Cl4 -1.33 -1.88 1.64; Cl5 1.45 -1.63 3.55; Cl6 1.29 1.72 3.63; N7 0.75 0.11 0.87; H8 1.13 -1.09 0.74; H9 1.65 0.58 1.07; Ta(s) -0.37 1.99 -0.42; Ta(s) -2.57 -0.67 -0.88; Ta(s) -0.37 -3.17 -0.49; Ta(s) 0.96 -0.64 -1.29"}}, "run_times": ["a search for a fragment's poses with the learned potential PET-MAD (105 atoms): 938 s on 16 vCPUs (AMD EPYC).", "a search for a step's saddles with the learned potential PET-MAD (105 atoms): 1,709 s on 16 vCPUs (AMD EPYC).", "rev-vdW-DF2 search for a saddle and its ends in our DFT code, with the learned potential PET-MAD choosing the steps, 2 runs (105 atoms): 1,750 to 2,423 s each on 16 vCPUs (AMD EPYC).", "rev-vdW-DF2 relaxation of a slab in our DFT code (96 atoms): 72 s on 16 vCPUs (AMD EPYC).", "rev-vdW-DF2 single point on a slab in our DFT code, with a search for lower electronic states, 2 runs (96 atoms): 88 to 674 s each on 16 vCPUs (AMD EPYC, Intel Xeon).", "r²SCAN+rVV10 single point on a slab in our DFT code, with a search for lower electronic states (96 atoms): 280 s on 16 vCPUs (AMD EPYC).", "optB88-vdW single point on a slab in our DFT code, with a search for lower electronic states (96 atoms): 127 s on 16 vCPUs (Intel Xeon).", "RPBE single point on a slab in our DFT code, with a search for lower electronic states (96 atoms): 103 s on 16 vCPUs (Intel Xeon).", "searches for saddles and their ends with a learned potential, and not DFT (105 atoms): 27 s on one shared H100.", "rev-vdW-DF2 single point on a slab in our DFT code, with a search for lower electronic states (105 atoms): 332 s on 32 vCPUs (AMD EPYC).", "r²SCAN+rVV10 single point on a slab in our DFT code, with a search for lower electronic states (105 atoms): 2,018 s on 32 vCPUs (Intel Xeon).", "optB88-vdW single point on a slab in our DFT code, with a search for lower electronic states (105 atoms): 393 s on 32 vCPUs (AMD EPYC).", "RPBE single point on a slab in our DFT code, with a search for lower electronic states (105 atoms): 295 s on 32 vCPUs (AMD EPYC).", "rev-vdW-DF2 force constants of an adsorbate by finite differences in our DFT code, 2 runs (105 atoms): 1,119 to 1,375 s each on 16 vCPUs (AMD EPYC)."]}